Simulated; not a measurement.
{"formula": "Sr2ZrIrO6", "space_group": "I4/m", "property": "band gap", "method": {"name": "HSE06, without phonons or spin–orbit coupling", "program": "dft", "known_error": "In our one test on a magnet of a 4d or 5d metal HSE06's gap was about 2 eV wider than the measured one, and in 44 magnetic insulators of 3d metals it missed by 0.7 eV on average."}, "notes": ["The least direct gap is taken within one spin.", "HSE06 with spin–orbit coupling isn't set up here for magnets.", "Spin–orbit coupling, which is left out, may change this gap.", "An atomic sphere holds only a third to three quarters of a 4d or 5d ion's spin.", "Coordinates of k are in the reciprocal axes of the conventional cell.", "The remaining notes are on the crystal's structure and ground state.", "Without a U, r²SCAN can turn an insulating oxide or halide with moments into a metal.", "The magnetic orders were compared without spin–orbit coupling, which is strong on Ir, and can change which is lowest.", "r²SCAN can give a metal moments that are too large, or that the real one lacks, and can choose the wrong order."], "caution": "Some of these results are doubtful; see the notes after them.", "structure": {"cell": {"a": 5.663, "c": 8.141}, "sites": [["Sr", "4d", 0, 0.5, 0.25], ["Zr", "2a", 0, 0, 0], ["Ir", "2b", 0, 0, 0.5], ["O", "4e", 0, 0, 0.2538], ["O", "8h", 0.2142, 0.2959, 0]], "relaxed_in": "r²SCAN", "starting_structure": "a calculated one, made by putting other elements into a structure from the Materials Project or the Crystallography Open Database and relaxing it with the learned potential PET-OMat"}, "values": {"band_gap_eV": 0.24, "gap_type": "indirect", "valence_top_at": "zone-boundary point k = (0.5, 0.5, 0)", "conduction_bottom_at": "Γ", "least_direct_gap_eV": 1.0, "least_direct_gap_at": "zone-boundary point k = (0, 0, 1)", "band_gap_with_spin_orbit_eV": null, "sizes_of_the_largest_moments_within_atomic_spheres_μB": {"Ir": 0.51}}, "ground_state": {"method": "r²SCAN", "program": "dft", "energy_above_hull_meV_per_atom": 0, "band_gap_eV": 0.0, "band_gap_with_spin_orbit_eV": 0.0, "magnetic_order": "ferromagnetic"}, "notes_on_the_results": {"notes": ["Both edges belong to the minority spin.", "HSE06's state is the lower of two that were found with the d or f orbitals filled differently, by 2 meV per atom.", "HSE06 can hold up moments and open a false gap in a compound of a 4d or 5d metal that is really a metal, as many ruthenates and molybdates are.", "The remaining notes are on the crystal's structure and ground state.", "The Ir ions lie on a symmetry axis and, by a rough count from the net moment, may have their d level partly filled. Uniform strains that split it led to no clearly lower state, but no run started from a Jahn–Teller distortion that alternates from ion to ion. So r²SCAN could have missed a gap that needs such a distortion, or an order of the orbitals or charges.", "Spin–orbit coupling takes the ground state's largest spin moment from 0.46 to 0.15 μB."]}, "run_times": {"this_property": ["HSE06 single point with band energies (10 atoms, 5×5×5 k-mesh, bands at 5 k-points, spin-polarised): 55 s on 16 vCPUs (AMD EPYC).", "PBEsol+U single point, 2 runs (10 atoms, 3×3×3 k-mesh, spin-polarised): 5 to 9 s each on 4 vCPUs (AMD EPYC).", "PBEsol+U search for the lowest filling of the orbitals (10 atoms, 3×3×3 k-mesh, spin-polarised, light settings): 45 s on 4 vCPUs (AMD EPYC).", "PBEsol+U single point, 2 runs (10 atoms, 3×3×3 k-mesh, spin-polarised): 8 to 9 s each on 4 vCPUs (AMD EPYC).", "HSE06 single point with band energies, 2 runs (10 atoms, 5×5×5 k-mesh, spin-polarised): 5.9 min (bands at 5 k-points) and 6.5 min (bands at 7 k-points) on 16 vCPUs (AMD EPYC).", "Together these used 3.6 vCPU-hours."]}}